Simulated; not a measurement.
{"formula": "YPd8Ga4", "space_group": "I4/mmm", "property": "relaxed structure and formation energy", "method": {"name": "r²SCAN", "program": "dft", "known_error": "On alloys and other crystals with few anions or none in our tests, it missed measured formation enthalpies by 0.05 eV per atom and volumes by 1.5% on average. Its competing phases and elements may have used any of our builds. Put on one zero, their energies agreed within 0.13 meV per atom in nine of ten, but about one magnetic run in fifty ended in another state."}, "notes": ["A learned potential took the relaxation's first steps, and DFT finished it. No distortion of lower symmetry was looked for, except any that an order of spins or orbitals brings, so the crystal may be unstable against one.", "The hull is built from a list of measured and predicted phases of these elements, in the same method. Most of those were relaxed by a learned potential and then loosely by DFT, which in a few left the potential's cell as it was.", "In our tests the cohesive energies of 22 transition metals missed by 0.4 eV per atom on average, and a compound carries its elements' errors in proportion.", "The states at the Fermi level are averaged over about 0.1 eV.", "A label such as Pd1 counts that element's sites, in the structure's order.", "The formation energy is relative to hcp Y (ferromagnetic in r²SCAN, unlike the real metal; the moments lower that metal by about 40 meV per Y atom), fcc Pd (ferromagnetic in r²SCAN, unlike the real metal; the moments lower that metal by about 10 meV per Pd atom) and α-Ga.", "Our list of phases has no other structure of this formula, so none was compared."], "values": {"formation_energy_eV_per_atom": -0.691, "energy_above_hull_meV_per_atom": 58, "cohesive_energy_eV_per_atom": 4.41, "band_gap_eV": 0.0, "states_at_fermi_level_per_eV_per_atom": 0.42, "unenhanced_sommerfeld_coefficient_mJ_per_K2_per_mol_of_atoms": 1.0, "density_g_per_cm3": 9.89, "volume_Å3_per_atom": 15.74, "magnetic_order": "none", "dimensions_of_bonding": 3, "is_polar": false, "nearest_neighbours_Å": {"Pd–Ga": 2.58, "Y–Pd": 2.96}, "neighbours": {"Y": "12 Pd (4 at 2.96 and 8 at 3.30 Å) and 8 Ga at 3.38 Å", "Pd1": "4 Ga at 2.68 Å, 9 Pd (5 at 2.83 to 2.87 and 4 at 3.34 Å) and 1 Y at 2.96 Å", "Pd2": "4 Ga at 2.58 Å, 6 Pd (2 at 2.76, 2 at 2.83 and 2 at 2.84 Å) and 2 Y at 3.30 Å [distorted icosahedron]", "Ga": "8 Pd (4 at 2.58 and 4 at 2.68 Å), 2 Ga at 2.66 Å and 2 Y at 3.38 Å [icosahedron]"}, "lowest_mixture_of_other_formulas": [{"formula": "YPd6Ga4", "space_group": "P-6m2", "share_of_atoms": 0.47, "formation_energy_eV_per_atom": -0.785, "structure_is_from": "Alexandria"}, {"formula": "Pd2Ga", "space_group": "Pnma", "share_of_atoms": 0.385, "formation_energy_eV_per_atom": -0.645, "structure_is_from": "the Materials Project"}, {"formula": "Y4Pd12Ga", "space_group": "Im-3m", "share_of_atoms": 0.145, "formation_energy_eV_per_atom": -0.91, "structure_is_from": "Alexandria"}], "energy_above_that_mixture_meV_per_atom": 58}, "structure": {"cell": {"a": 8.777, "c": 5.314}, "sites": [["Y", "2a", 0, 0, 0], ["Pd", "8i", 0.3367, 0, 0], ["Pd", "8j", 0.2777, 0.5, 0], ["Ga", "8f", 0.25, 0.25, 0.25]], "relaxed_in": "r²SCAN", "before_relaxation": {"source": "a calculated one from the Alexandria database", "space_group": "I4/mmm", "cell": {"a": 8.871, "c": 5.352}, "sites": [["Y", "2a", 0, 0, 0], ["Pd", "8i", 0.3368, 0, 0], ["Pd", "8j", 0.2784, 0.5, 0], ["Ga", "8f", 0.25, 0.25, 0.25]]}}, "notes_on_the_results": {"notes": ["No lower state came from starting with parallel spins."]}, "run_times": {"relaxation_and_ground_state": ["The learned potential PET-MAD, first guess at the structure, which DFT may not use (13 atoms): 13 s on 4 vCPUs (AMD EPYC).", "r²SCAN single point, 5 runs (13 atoms): from 17 s (45 k-points, spin-polarised) to 39 s (500 k-points) on 4 vCPUs (Intel Xeon), summing to 2.3 min.", "r²SCAN relaxation, 2 runs (13 atoms): 10 s (500 k-points, 6 steps) and 12 s (180 k-points, 5 steps) on 16 vCPUs.", "r²SCAN single point with band energies (13 atoms, 256 k-points, bands at 139 k-points): 27 s on 16 vCPUs (Intel Xeon).", "Together these used 23 vCPU-minutes."]}}